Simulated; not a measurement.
{"formula": "Ba2WO3F4", "space_group": "Cc", "property": "Bader charges", "method": {"name": "r²SCAN, with Bader's analysis of the density", "program": "our DFT code", "known_error": "In our tests on over 100 crystals, our DFT code's and VASP's mean charges of an element differed by 0.01 e in the median, and by about 0.3 e at most, in perchlorates, where our DFT code's match a calculation with all the electrons."}, "notes": ["Sites are numbered by element in the order of the structure's list, and are given only where an element's atoms differ by 0.05 e or more.", "A Bader charge is not an oxidation state: in a salt it's usually smaller, and in an alloy it also counts how the atoms share the space.", "Our own script averages the atoms' charges, and gives any maximum of the density on a bond between two like atoms of a non-metal or metalloid to those atoms.", "The values leave out spin–orbit coupling.", "The remaining notes are on the crystal's structure and ground state.", "In a wide-gap oxide of Ti, V, Nb, Ta, Mo or W, the gap in r²SCAN is typically 0 to 15% below the measured edge of absorption, by our tests.", "With spin–orbit coupling a gap in r²SCAN is usually too narrow, so it needn't be nearer the real one than the gap without."], "structure": {"cell": {"a": 11.479, "b": 9.44, "c": 7.185, "beta": 126.06}, "sites": [["Ba", "4a", 0, 0.1181, 0], ["Ba", "4a", 0.2078, 0.3244, 0.6718], ["W", "4a", 0.3828, 0.031, 0.5482], ["O", "4a", 0.0584, 0.4077, 0.1782], ["O", "4a", 0.2834, 0.1835, 0.3928], ["O", "4a", 0.3674, 0.0606, 0.7918], ["F", "4a", 0.0021, 0.1509, 0.3783], ["F", "4a", 0.1884, 0.0832, 0.8926], ["F", "4a", 0.32, 0.4628, 0.0568], ["F", "4a", 0.4617, 0.1664, 0.1901]], "relaxed_in": "r²SCAN", "starting_structure": "a calculated one from the Materials Project"}, "values": {"mean_charges_e": {"Ba": 1.73, "W": 3.14, "O": -1.1, "F": -0.82}, "charges_of_unlike_sites_e": {"O1": -1.04, "O2": -1.08, "O3": -1.19, "F1": -0.85, "F2": -0.8, "F3": -0.85, "F4": -0.78}, "mean_basin_volumes_Å3": {"Ba": 23.3, "W": 8.8, "O": 14.3, "F": 14.7}}, "ground_state": {"method": "r²SCAN", "program": "our DFT code", "energy_above_hull_meV_per_atom": 0, "magnetic_order": "none"}, "run_times": {"this_property": ["Our DFT code, r²SCAN single point with Bader charges (20 atoms, 120 k-points): 10 s on 16 vCPUs (AMD EPYC)."]}}